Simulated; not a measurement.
{"formula": "Ge(TeO3)2", "space_group": "P2_1/c", "property": "point defect", "of": {"defect": "O vacancy", "site": ["O", "4e", 0.1867, 0.0877, 0.2383]}, "method": {"name": "DD-RSH-CAM supercell at one k-point, with the atoms held where r²SCAN left them after a search in PBEsol, and corrected for its size", "program": "VASP 6.6.1, with our DFT code for the band gap and the permittivities, and pydefect 0.10.1 for the correction", "known_error": "Seven anion vacancies' levels were 0.2 eV from measured ones on average."}, "notes": ["VASP then ran DD-RSH-CAM on seven of the defect's structures and on the perfect cell, with the atoms held. Those are the states that were stable in r²SCAN or might become so, and the hybrid hasn't tested any other charge. The valence-band top is the perfect cell's highest level, moved by r²SCAN's step from its k-point to the true top, and the gap of 6.8 eV is DD-RSH-CAM's by our DFT code. These values leave out spin–orbit coupling, which narrows the ground state's gap by 0.09 eV. DD-RSH-CAM's share of exact exchange falls from 100% at short range to 27% at long range, which is the inverse of the crystal's electronic permittivity, and is half way between at 0.4 Å.", "A charge more negative than −2 would be unusual for this defect, and isn't counted.", "In our tests on nine oxides of Zn, Cd or main-group metals, DD-RSH-CAM's gap was always wider than the measured one, by 0.7 eV on average. So this gap may be too wide, and levels may lie nearer one edge or both than is given.", "The remaining notes are on the crystal's structure and ground state.", "The gap in r²SCAN is typically 20 to 30% too narrow, by our tests."], "caution": "Some of these results are doubtful; see the notes after them.", "structure": {"cell": {"a": 5.249, "b": 7.129, "c": 8.955, "beta": 124.51}, "sites": [["Ge", "2a", 0, 0, 0], ["Te", "4e", 0.3, 0.1565, 0.7804], ["O", "4e", 0.1867, 0.0877, 0.2383], ["O", "4e", 0.2742, 0.7076, 0.588], ["O", "4e", 0.2882, 0.1477, 0.9887]], "relaxed_in": "r²SCAN", "starting_structure": "a measured one from the Crystallography Open Database"}, "values": {"host_band_gap_eV": 6.82, "stable_charges": null, "transition_levels": [{"charges": "+2/+1", "above_valence_band_eV": 3.1, "below_conduction_band_eV": 3.73}, {"charges": "+1/0", "above_valence_band_eV": 3.42, "below_conduction_band_eV": 3.4}, {"charges": "0/-2", "above_valence_band_eV": null, "below_conduction_band_eV": null}]}, "ground_state": {"method": "r²SCAN", "program": "our DFT code", "energy_above_hull_meV_per_atom": 0, "magnetic_order": "none"}, "notes_on_the_results": {"notes": ["Charges from +2 to −4 were calculated, in a supercell of 72 atoms whose images lie 10.5 Å apart. There, at one mean-value k-point, away from Γ, VASP relaxed 25 defect structures with PBEsol, and then, with r²SCAN, the best at each charge that the defect held. A relaxation stops, often at its first step in the second functional, once it is predicted to gain under 4 meV more in the first or 8 meV in the second, and that gain is counted. One that runs out of steps may have up to 50 meV left. The size correction (after Kumagai and Oba) uses a static permittivity of 7.6 to 9.2 by axis. Of three sites it is on the one that is lowest at a charge of +2, by 0.04 and 0.09 eV in PBEsol. Its other charges were started only there, and on another site its levels may differ.", "The study in r²SCAN has these doubts. At a charge of −2, but for the move of the conduction-band bottom to HSE06's, electrons are bound hardly more deeply than in the perfect crystal, if at all, and may lie on the host. So that charge isn't counted. At a charge of −4, but for the move of the conduction-band bottom to HSE06's, electrons are bound hardly more deeply than in the perfect crystal, if at all, and may lie on the host. So that charge isn't counted. Whether a charge more negative than 0 is stable isn't known, since that turns on an energy that this method can't give. The hybrid ran only on its structures, so a level beside a charge of −2 and −4 isn't settled here either.", "As the Fermi level rises through the gap, the defect's charge seems to go from +2 to +1, then 0, then −2, then −4. (+2/+1) lies 3.10 eV above the valence-band top and 3.73 eV below the conduction-band bottom. (+1/0) lies 3.42 eV above the valence-band top and 3.40 eV below the conduction-band bottom. (0/−2) isn't settled, and came out 5.32 eV above the valence-band top and 1.50 eV below the conduction-band bottom. It takes more than one electron at once (negative U), and there the charge −1 lies 0.41 eV higher. (−2/−4) isn't settled, and came out 5.78 eV above the valence-band top and 1.04 eV below the conduction-band bottom. It takes more than one electron at once (negative U), and there the charge −3 lies 0.34 eV higher.", "Counting from the valence-band top, the study from r²SCAN's energies, in HSE06's gap of 5.4 eV, has (+2/+1) at 2.15 eV; (+1/0) at 2.40 eV; (0/−2) at 4.18 eV; (−2/−4) at 4.73 eV. That puts (+2/+1) 3.23 eV, (+1/0) 2.98 eV, (0/−2) 1.20 eV and (−2/−4) 0.65 eV below HSE06's conduction-band bottom. Not all of that study's levels are settled.", "At a charge of +2, its nearest Ge (at first 1.88 Å away) moves about 0.25 Å outwards, and its nearest Te (at first 1.89 Å away) moves about 0.75 Å outwards. At a charge of +1, with one unpaired electron and 73% of the atoms' spin on one Te, its nearest Ge (at first 1.88 Å away) moves about 0.25 Å outwards, and its nearest Te (at first 1.89 Å away) moves about 0.1 Å outwards. At a charge of 0, its nearest Ge (at first 1.88 Å away) moves about 0.05 Å inwards, and its nearest Te (at first 1.89 Å away) moves about 0.15 Å inwards. At a charge of −2, its nearest Ge (at first 1.88 Å away) moves by under 0.05 Å on average, and its nearest Te (at first 1.89 Å away) moves about 0.8 Å inwards. At a charge of −4, one Te atom nearby moves 1.8 Å, into the empty site, and then has 1 Ge at 2.51 Å, 2 O at 2.90 to 3.00 Å and 1 Te at 3.07 Å.", "At a charge of −4, DD-RSH-CAM leaves a force of 1.8 eV/Å, net of any in the perfect cell, on an atom, so that state might gain up to some tenths of an eV by relaxing.", "At a charge of −4 the defect has more electrons than its kind usually holds. The extra electrons may be trapped on the host's atoms beside it, and no run shows whether they would be lower if trapped far away.", "At a charge of −4 it has in effect become Te on O's site beside a vacancy of Te. No barrier to that change was calculated, so a plain vacancy may persist, with other levels. Only the nearest neighbours are listed, so longer bonds may be left out."]}, "run_times": {"this_property": ["Our DFT code, r²SCAN DFPT permittivity and Born charges with their ground state (18 atoms, 36 k-points, further k-points of its own for the field's response): 12 s on 16 vCPUs (AMD EPYC).", "Our DFT code, RPA@r²SCAN dielectric matrix at one q-point with its ground state (18 atoms, 2 k-points, 1,152 empty bands, 150 eV screening cutoff): 29 s on 16 vCPUs (AMD EPYC).", "Our DFT code, DD-RSH-CAM single point (18 atoms, 24 k-points): 55 s on 16 vCPUs (AMD EPYC).", "Our DFT code, DD-RSH-CAM's screened stand-in single point with band energies (18 atoms, 24 k-points, bands at 4 k-points): 1.9 min on 16 vCPUs (AMD EPYC).", "Our DFT code, r²SCAN single point (18 atoms, 36 k-points): 9 s on 4 vCPUs (AMD EPYC).", "Our DFT code, HSE06 single point with band energies (18 atoms, 24 k-points, bands at 4 k-points): 73 s on 16 vCPUs (AMD EPYC).", "Our DFT code, r²SCAN single point with band energies (18 atoms, 64 k-points, bands at 4 k-points): 19 s on 4 vCPUs (AMD EPYC).", "Our DFT code, r²SCAN DFPT Γ-point phonons, permittivity and Born charges with their ground state (18 atoms, 36 k-points, further k-points of its own for the field's response): 38 s on 16 vCPUs (AMD EPYC).", "pydefect, finite-size charge corrections, 33 runs: 2 to 3 s each on 4 vCPUs (AMD EPYC), summing to 85 s.", "Its runs, timed or not, include those on the perfect crystal, and the semilocal search for the defect's structures."]}}